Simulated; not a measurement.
{"formula": "CaPdSeO6", "space_group": "P312", "property": "piezoelectric response", "method": {"name": "r²SCAN, from the Berry phases and stresses of strained cells, the Born charges and the vibrations at Γ, at 0 K", "program": "dft", "known_error": "In our tests of r²SCAN on three crystals like wurtzite, d₃₃ was 2 to 20% from the measured one, and a soft crystal's coefficients, or those whose electrons' and atoms' parts largely cancel, can be much further off."}, "notes": ["The coefficients are the independent ones of one domain, in Voigt's notation, with x along a and y in the plane of a and b. e is for a held strain, and d for a free crystal. Both change sign in the inverted crystal.", "The remaining notes are on the crystal's structure and ground state.", "In our tests on compounds of Rh, Ir, Pd, Pt or Au with oxygen or a halogen, the gap in r²SCAN was typically 30 to 50% narrower than HSE06's, which may itself be too wide."], "values": {"largest_longitudinal_e_C_per_m2": 0.27, "largest_longitudinal_d_pC_per_N": 1.7, "largest_shear_d_pC_per_N": 3.5, "size_of_hydrostatic_d_pC_per_N": 0.0, "largest_longitudinal_g_mV_m_per_N": 16.3, "largest_thickness_coupling_k2_percent": 0.2, "largest_shear_thickness_coupling_k2_percent": 0.9, "largest_clamped_film_e31f_C_per_m2": 0.4, "largest_harvesting_figure_GPa": 1.5, "e_C_per_m2": {"e14": 0.07, "e22": -0.27}, "d_pC_per_N": {"d14": 0.6, "d22": -1.7}, "elastic_constants_GPa": {"C11": 272, "C12": 124, "C13": 65.2, "C33": 135, "C44": 49.7, "C15": -12.2}}, "structure": {"cell": {"a": 4.998, "c": 5.026}, "sites": [["Ca", "1a", 0, 0, 0], ["Pd", "1d", "1/3", "2/3", 0.5], ["Se", "1f", "2/3", "1/3", 0.5], ["O", "6l", 0.3812, 0.0272, 0.7058]], "relaxed_in": "r²SCAN", "starting_structure": "a calculated one from the Alexandria database"}, "ground_state": {"method": "r²SCAN", "program": "dft", "energy_above_hull_meV_per_atom": 60, "magnetic_order": "none"}, "notes_on_the_results": {"notes": ["The longitudinal e is largest in size along the lattice's [1 −1 0], at −0.27 C/m². Of that, +0.07 comes from the electrons with the atoms held, and −0.34 from the atoms' shifts, to which the vibration at 510 cm⁻¹ (85% O and 11% Pd, by kinetic energy) gives −0.40.", "A plate's most nearly longitudinal thickness vibration has a coupling k² of up to 0.2%, with the plate's normal along the lattice's [1 −1 0]. Along it, the static permittivity with the cell held is 12.0, and the stiffness against stretching is 272 GPa. A shear thickness vibration's k² is up to 0.9%, with the normal along (x, y, z) = (1.00, 0.00, 0.08). Its motion is along (x, y, z) = (0.00, 1.00, 0.00), with an e of 0.27 C/m² in size and a stiffness at zero field of 76.2 GPa. The static permittivity along that normal is 12.0.", "In a film that its substrate holds in the plane, the transverse coefficient e₃₁,f, which is the charge on its faces for a stretch in the plane, is up to 0.40 C/m² in size, with the film's normal along the lattice's [1 −1 0]. With that normal, e₃₁,f is +0.40 C/m² for a stretch along (x, y, z) = (0.49, 0.85, 0.18), against +0.05 for one across that. Of the +0.40, +0.03 comes from the electrons with the atoms held, and +0.37 from the atoms' shifts, to which the vibration at 510 cm⁻¹ (85% O and 11% Pd, by kinetic energy) gives +0.46. The harvesting figure e₃₁,f²/ε is up to 1.5 GPa, with the normal along the lattice's [1 −1 0], where the film's relative permittivity is 12.0.", "In size, the largest longitudinal d is 1.7 pC/N, along the lattice's [1 −1 0]. The largest voltage coefficient g of a plate with electrodes on its faces, which is d over the free crystal's permittivity, both along its normal, is 16.3 mV m/N, along the lattice's [1 −1 0]. The largest shear coefficient of any cut is 3.5 pC/N in size, with the field along (x, y, z) = (1.00, 0.00, 0.08), and the shear in a plane that contains the field. The crystal isn't polar, so an equal pressure on all sides gives no polarisation."]}, "run_times": {"this_property": ["r²SCAN DFPT Γ-point phonons, permittivity and Born charges with their ground state (9 atoms, 150 k-points, further k-points of its own for the field's response): 22 s on 16 vCPUs (AMD EPYC).", "r²SCAN single point with Berry-phase polarisation, 5 runs (9 atoms, 5×5×5 k-mesh): 8 to 14 s each on 4 vCPUs (AMD EPYC), summing to 55 s.", "Together these used 9.5 vCPU-minutes."]}}